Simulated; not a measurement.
{"formula": "BaCoO2", "space_group": "P3_121", "property": "lattice thermal conductivity", "of": {"temperature_K": 600}, "method": {"name": "the phonons' Boltzmann equation with three-phonon, four-phonon and isotope scattering but none by spins, and wave-like tunnelling between branches, on forces from r²SCAN+U", "program": "The DFT code, phono3py 4.13 and FourPhonon 1.3, with our own scripts for the force constants", "known_error": "In our tests near 300 K, some in PBEsol, crystals that were too anharmonic for this method or had imaginary modes came out at 0.3 to 4 times the measured value."}, "notes": ["The crystal is taken as perfectly ordered, and any mixing of its elements on one kind of site, as in a solid solution, would usually lower the conductivity, and greatly if their masses differ widely.", "The forces are those of the antiferromagnetic state that was calculated, at 0 K. Heat that the spins carry is left out, and so is their scattering of phonons. That scattering would lower the lattice's part, above all where the spins are disordered. In our test at 300 K, MnF₂, MnO and MnTe, and NiO and Fe₂O₃ with a U, came out at 0.7 to 1.4 times their measured conductivities, but Cr₂O₃ at 3.4 times.", "Wavevectors q are in the reciprocal axes of the conventional cell.", "The remaining notes are on the crystal's structure and ground state.", "In our tests on oxides, the gap in r²SCAN with a U missed measured ones by 0.5 eV on average, and was about as often too wide as too narrow.", "r²SCAN+U can choose the wrong magnetic order, or give one to a crystal that really has none."], "caution": "Some of these results are doubtful; see the notes after them.", "structure": {"cell": {"a": 5.886, "c": 6.731}, "sites": [["Ba", "3a", 0.346, 0, "1/3"], ["Co", "3b", 0.4152, 0, "5/6"], ["O", "6c", 0.1258, 0.7001, 0.959]], "relaxed_in": "r²SCAN+U (U = 2.3 eV on Co)", "starting_structure": "a calculated one from the Materials Project"}, "values": {"conductivity_W_per_m_K": null}, "ground_state": {"method": "r²SCAN+U", "program": "dft", "energy_above_hull_meV_per_atom": 0, "magnetic_order": "antiferromagnetic"}, "notes_on_the_results": {"notes": ["The conductivity isn't settled, since in displacements as large as thermal motion's at 600 K the cubic forces are 30.4% of the harmonic ones, and we trust force constants of the lattice at rest only up to 30%. Its phonons' widths are on average 7.7% of their frequencies. The fitted force constants give no imaginary phonon.", "The solution itself came to 1.42 W/(m K), as a mean over directions. That and the figures below may be far off, and count as no values. In our tests, crystals that were too anharmonic mostly came out at 0.4 to 0.9 times their measured conductivities, but CuI at 4 times. The force constants were fitted to the forces in 58 randomly displaced supercells, with Born charges found by perturbation theory with PBEsol+U, on the crystal as relaxed in that, with a U of 3.32 eV on Co.", "By direction, the solution came to 1.37 W/(m K) in the plane of a and b, and 1.52 along c.", "The heat capacity is 2.36 MJ/(m³ K). In displacements as large as classical thermal motion's, the cubic forces are 30% of the harmonic ones. The strongest bonds set that figure, which says little of a loosely held atom. Over all the modes, most of which carry little heat, the phonons' widths are on average 7.7% of their frequencies. Four-phonon collisions make 21% of the scattering of those that carry the heat.", "Half of the heat is carried by phonons below 40 cm⁻¹, and nine tenths below 101, in a spectrum that reaches 631 and whose widest gap runs from 366 to 500. Half is carried by free paths of over 17 nm, in modes that hold 0.45% of the heat capacity. Half is carried by phonons that are faster than 2.2 km/s, and half by those that live longer than 6.7 ps. These medians follow whichever modes still carry the heat, so more scattering can raise them.", "By frequency, in steps of 20 cm⁻¹ from zero, the shares of the heat are 11, 38, 24, 10, 6, 1, 2, 2 and 1%, with 5% above 180. By branch, counted from the lowest at each wavevector, the first 6 carry 26, 25, 30, 2, 2 and 1%, and the other 30 together 14%.", "These are the 8 modes with the largest shares of the heat on this mesh of 729 wavevectors, each with its number of equivalent wavevectors, its frequency, speed and lifetime, and their joint share: branch 3 at q = (1/9, 0, 0), ×6, 34 cm⁻¹, 4.6 km/s, 13 ps, 8.7%; branch 1 at q = (1/9, 0, 0), ×6, 17 cm⁻¹, 2.3 km/s, 27 ps, 4.9%; branch 3 at q = (1/9, 0, 1/9), ×6, 43 cm⁻¹, 4.6 km/s, 7.5 ps, 4.2%; branch 3 at q = (0, 1/9, 1/9), ×6, 44 cm⁻¹, 4.5 km/s, 6.9 ps, 3.7%; branch 2 at q = (1/9, 0, 0), ×6, 18 cm⁻¹, 2.4 km/s, 18 ps, 3.5%; branch 3 at q = (0, 0, 1/9), ×2, 26 cm⁻¹, 4.6 km/s, 17 ps, 3.0%; branch 1 at q = (0, 1/9, 1/9), ×6, 20 cm⁻¹, 2.2 km/s, 21 ps, 2.7%; branch 1 at q = (1/9, 0, 1/9), ×6, 20 cm⁻¹, 2.2 km/s, 20 ps, 2.6%. The modes nearest Γ also stand for the longer waves that the mesh misses, so their shares, and those of the lowest frequencies, depend on the mesh. The four-phonon rates are sampled at random, so the lifetime and share of a mode that is scattered mostly that way can be far off.", "It would be 20% higher without four-phonon scattering, the same with one isotope of each element, and the same by relaxation times, which treat every collision as resisting the flow. Tunnelling between modes gives 30% of it, or 0.42 W/(m K), which is left out of the shares of the heat above. Our own correction for the longest sound waves, which phono3py's mesh samples poorly, gives 12% of the conductivity. In grains of 100 nm, whose walls scatter every phonon, it is 1.21 W/(m K), or 85% as much. Of the heat in those grains, tunnelling aside, half is carried below 44 cm⁻¹ and nine tenths below 137, and the lowest three branches carry 76%. With the bulk crystal's tunnelling, the conductivity within such a grain is 1.16 W/(m K) along a, 1.16 along b and 1.32 along c. Tunnelling isn't calculated again for the mean values without four-phonon scattering, with one isotope of each element and in grains, but is held at 0.42 W/(m K).", "By the fitted force constants, the lowest optical mode at Γ is 76 cm⁻¹, moving the atoms mostly along c, with 79% of its kinetic energy on Ba, 11% on Co and 10% on O; and the lowest mode of the waves that double the cell, at M, is 45 cm⁻¹, with 82% of its kinetic energy on Ba and 12% on O.", "At 600 K its phonons are strongly damped. Heat then also shifts their frequencies, which is left out, and can change the value by a third or more.", "A separate calculation of its harmonic spectrum, by frozen waves, found no imaginary mode at its own wavevectors."]}, "run_times": {"this_property": ["Drawing of randomly displaced supercells: 2 s on 4 vCPUs (AMD EPYC).", "r²SCAN+U single point, 62 runs (spin-polarised): from 46 s (72 atoms, 6 k-points) to 4.2 min (120 atoms, 8 k-points) on 16 vCPUs (AMD EPYC), summing to 2.0 h.", "PBEsol+U single point, 4 runs (24 atoms, 36 k-points, spin-polarised): from 12 s (light settings) to 21 s on 4 vCPUs (AMD EPYC), summing to 69 s.", "PBEsol+U single point (24 atoms, 144 k-points, spin-polarised): 22 s on 16 vCPUs (AMD EPYC).", "PBEsol+U search for the lowest filling of the orbitals, 2 runs (24 atoms, 9 k-points, spin-polarised, light settings): 7 to 34 s each on 4 vCPUs (AMD EPYC).", "PBEsol+U relaxation (24 atoms, 36 k-points, spin-polarised, 5 steps): 18 s on 16 vCPUs (AMD EPYC).", "PBEsol+U single point with band energies, 2 runs (24 atoms, 144 k-points, spin-polarised): 17 s (bands at 4 k-points) and 51 s (bands at 46 k-points) on 16 vCPUs (AMD EPYC).", "PBEsol+U DFPT permittivity and Born charges with their ground state (24 atoms, 50 k-points, 72-point k-mesh for the field's response in a reduced basis, spin-polarised): 6.6 min on 16 vCPUs (AMD EPYC).", "phono3py and FourPhonon, phonon Boltzmann transport with three-phonon scattering and randomly sampled four-phonon processes, after a fit of force constants to given forces (12 atoms, 729 three-phonon q-points): 3.5 min on 16 vCPUs (Intel Xeon).", "Together these used 35 vCPU-hours."]}}